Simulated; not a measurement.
{"formula": "VFeRu", "space_group": "P-3m1", "property": "optical response and colour of a metal", "method": {"name": "r²SCAN", "program": "dft", "known_error": "In our tests on 21 metals, its reflectance near 633 nm missed the measured one by 4 percentage points in the median, but by 19 to 28 in copper, TiN and AuAl₂, and in an earlier test by 38 in VN."}, "notes": ["The spectrum is that of independent particles, without local fields or spin–orbit coupling. The free electrons' damping isn't calculated, but taken as 0.1 eV. The transitions between bands are smeared by 0.1 eV, and their lifetimes, which would smooth peaks and dips, are left out.", "A reflectance is a flat surface's at normal incidence, and the colour is that of its mirror reflection in daylight. They and ε are means over polarisations. The film is free-standing and has that mean ε, and the sunlight is AM1.5G. The sphere is far smaller than the wavelength, and a value for a range is a mean over photon energy. The dip is the lowest clear local minimum from 390 to 750 nm, and its place is only rough.", "These are the figures of the magnetic order that is given, and can change much with that order. The plasma energy and colour can be far off if the moments are false.", "The lowest plasmon is taken as the first energy at which ε₁ rises through zero with an ε₂ under 2, or under 5 if that zero is sharp. The strongest peak of energy loss can lie far higher. Over 8 eV ε₁ often grazes zero, so the plasmon can be many eV wide, and another zero could have counted. Its energy hasn't been tested against measurement.", "The remaining notes are on the crystal's structure and ground state.", "r²SCAN puts the magnetic metals Cr, Fe and Co too low in energy beside many of their compounds, so one that has been made can seem unstable, most of all where that element is among its competing phases.", "r²SCAN can give a metal moments that are too large, or that the real one lacks, and can choose the wrong order."], "structure": {"cell": {"a": 4.21, "c": 5.065}, "sites": [["V", "2d", "1/3", "2/3", 0.171], ["Fe", "1a", 0, 0, 0], ["Fe", "1b", 0, 0, 0.5], ["Ru", "2d", "1/3", "2/3", 0.679]], "relaxed_in": "r²SCAN", "starting_structure": "a calculated one from the Alexandria database"}, "values": {"unscreened_plasma_energy_of_free_electrons_eV": 4.11, "least_unscreened_plasma_energy_over_polarisations_eV": 3.99, "polarisation_of_plasmon_and_onset": "none, as they are those of the mean ε", "lowest_plasmon_eV": 10.23, "interband_onset_eV": null, "reflectance_percent": {"450 nm": 59, "550 nm": 59, "633 nm": 57, "650 nm": 57}, "permittivity_at_633_nm": {"ε1": 10, "ε2": 32}, "dip_in_reflectance": {"wavelength_nm": 650, "reflectance_percent": 57}, "interband_ε2": {"0.5 eV": 127, "0.75 eV": 48, "1 eV": 37, "1.25 eV": 40, "1.5 eV": 36, "2 eV": 32, "3 eV": 33, "5 eV": 9.7}, "colour_CIELAB": {"L*": 81, "a*": -1, "b*": 0, "C*": 1}, "sunlight_absorbed_by_an_opaque_piece_percent": 38, "daylight_through_a_10_nm_film_percent": 12, "width_of_hyperbolic_range_eV": 0.0, "absorption_of_a_small_sphere_in_water_um2_per_um3": {"400 to 700 nm": 7.6, "700 to 1350 nm": 3.6}, "mean_interband_ε2_from_800_to_2500_nm": 50}, "ground_state": {"method": "r²SCAN", "program": "dft", "energy_above_hull_meV_per_atom": 30, "magnetic_order": "ferrimagnetic"}, "notes_on_the_results": {"notes": ["The free electrons' plasma energy is 4.11 eV (4.0 across c and 4.3 along c). The mean ε₁ first rises through zero at 0.39 eV, but with an ε₂ of 126 that is too damped to count as a plasmon. The lowest zero that is sharp, or has little loss, is the plasmon at 10.23 eV.", "Up to 8 eV, the mean ε₂ of the transitions between bands has a local peak of 129 at 0.5 eV. It is already over 1 at 0.3 eV, the lowest energy that is looked at, so no onset is given. A clear window, in which it stays under 1 just above the plasmon, is looked for only where the plasmon lies under 5 eV.", "The absorption of a small sphere of it in water has no strong, clear peak between 0.5 and 5 eV, but rises to 44 μm² per μm³ by 5 eV. The sphere's plasmon needs ε₁ near −3.5 and a small ε₂.", "From 2.46 eV to 3.03 eV, ε₁ is negative for one polarisation and positive for another. But to count as hyperbolic it has to be larger in size than ε₂ in both, and no such range is 0.05 eV wide. Within that stretch it comes nearest at 2.60 eV, where ε is 5.0 + 29i across c and −3.2 + 33i along c."]}, "run_times": {"this_property": ["r²SCAN single point with independent-particle optics (6 atoms, 1,152 k-points, 105 bands, k·p interpolation between the k-points, spin-polarised): 3.1 min on 4 vCPUs (AMD EPYC)."]}}